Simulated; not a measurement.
{"material": "A free film of polar orthorhombic (Pca2₁) HfO2 with (101) faces, 8 layers of cations thick, at its crystal's own lattice, with 1 × (O²⁻ added on the polarisation's positive face and O²⁻ taken off on its negative one) in the cell", "series": ["A free film of polar orthorhombic (Pca2₁) HfO2 with (101) faces, 8 layers of cations thick, at its crystal's own lattice. What changes is what cancels the polarisation's bound charge.", "A free film of a compound in the phase polar orthorhombic (Pca2₁) with (101) faces, 8 layers of cations thick, at its crystal's own lattice, with 1 × (O²⁻ added on the polarisation's positive face and O²⁻ taken off on its negative one) in the cell. What changes is the compound."], "method": "Plane-wave PAW DFT in VASP 6.6.1, with static nuclei and a 600 eV cutoff, on a neutral periodic film of Hf16O32 with 14 Å of vacuum and a dipole correction. It was cut from the crystal's r²SCAN+rVV10 structure (indexed on a cell of 5.225, 5.015 and 5.038 Å at 90.0°, 90.0° and 90.0°), with a face of 5.015 × 7.258 Å at 90.0°. Energies are on a 2×1 k-mesh that is shifted off Γ. Levels are on a 2×2 one with Γ, which can miss a band's edge, and so are HSE06's energies, as differences from r²SCAN+rVV10's. One-shot HSE06 is HSE06's energy and levels on r²SCAN+rVV10's orbitals, without self-consistency. There is no vibrational energy, substrate or electrode. The learned potential PET-MAD, with an electrostatic term of ours, relaxed 738 arrangements of a face on 1 cut of the crystal, with the inside held, and then 12 whole films. It also relaxed 3 starts made from the forms that like films take at another thickness or strain, in a smaller cell or in a like compound. With steps from PET-MAD, r²SCAN+rVV10 relaxed 1 structure. No larger cell was searched, and no other phase unless this film or a like one fell into it. Every atom was free, with no symmetry. The other functionals' values are single points on that structure and on its crystal's. By our own marks, a film keeps its phase if at most a twentieth of its middle layers' bonds break, as few are new, and as vectors they lie within 0.35 Å of the crystal's on average. A bond that moves by over 1.2 Å counts as broken.", "known_errors": ["We have no measured energy for this sort of ending.", "The crystals' ionisation energies in HSE06, one-shot or self-consistent, against 9 from photoemission on oxides and GaN: 7% off on average (our mark is 10%), and 3 are too large in size; the changes between them are 71% off (mark 50%), and 24 of 27 go the right way. This missed our marks.", "A search with twice the effort, from another seed, found a lower form, by over 0.02 J/m², in 3 of 34 films with an ending or moved ions that keep their phase. The largest gain was 0.09 J/m², or 8% of their mean surface energy.", "The records give the forms so found, but a film with no such start may have missed as much.", "In PBEsol, Quantum ESPRESSO's energies for each area differ from VASP's by 1.1% on average, in 82 of our bare films.", "On average over the 348 of our bare HfO2 films that had both, one-shot HSE06 differs from self-consistent HSE06 by 0.3% in the energy for each area, +0.05 eV (+0.6%) in the ionisation energy and +0.13 eV (+2.5%) in the gap.", "Another code, our DFT code, with its own PAW files, puts the polar, antipolar and tetragonal crystals' r²SCAN+rVV10 energies over the monoclinic's within 2.1 meV per cation of VASP's, and within 3.5%."], "doubts": ["Some of these results are doubtful; see the notes after them."], "thickness_at_the_crystal's_density_nm": 1.45, "r²SCAN+rVV10_phase": "Of the 81 bonds that its middle has as cut, it has broken 2, and it has made 2 new. As vectors they lie 0.32 Å from the crystal's. The coordination there is 6.9. So it keeps its phase.", "energies": {"about": "The film's energy over that of its crystal, for the area of its two faces, so it's their mean.", "excess_energy_J_per_m2": {"r²SCAN+rVV10": 2.228, "r²SCAN": 1.986, "PBEsol": 1.847, "LDA": 2.1, "one-shot HSE06": 1.874, "HSE06": 1.87, "spread_as_percent_of_the_main_value": 17}, "the_compound's_usual_phase": "monoclinic (P2₁/c)", "the_film's_energy_over_that_phase's_crystal_meV_per_cation": {"r²SCAN+rVV10": 677.4, "r²SCAN": 625.7, "PBEsol": 584.4, "LDA": 645.0, "one-shot HSE06": 604.1, "HSE06": 603.5}, "its_own_crystal's_part_of_that_meV_per_cation": {"r²SCAN+rVV10": 44.8, "r²SCAN": 61.7, "PBEsol": 60.0, "LDA": 48.6, "one-shot HSE06": 71.9, "HSE06": 72.4}, "energy_of_the_change_from_the_bare_film_eV": {"for": "each pair of charges", "r²SCAN+rVV10": -0.644, "r²SCAN": -0.508, "PBEsol": -0.559, "LDA": -0.48, "one-shot HSE06": -0.258, "HSE06": -0.241, "methods_agree_on_the_sign": "yes"}}, "r²SCAN+rVV10_stress": {"about": "The film's stress beyond its crystal's, as the mean of its two faces. It's positive where a face would shrink, and x is along the cell's first axis.", "excess_stress_N_per_m": {"xx": -0.94, "yy": 8.09, "xy": -0.46}}, "r²SCAN+rVV10_polarisation": {"the_crystal's_bound_charge_by_formal_charges": "0.91 e on each face of the cell (40 μC/cm²), positive on the bottom", "opposite_charge_of_the_moved_ions_e": 2}, "levels_eV": {"the_top's_vacuum_over_the_bottom's": {"r²SCAN+rVV10": -1.32, "r²SCAN": -1.32, "PBEsol": -1.21, "LDA": -1.2, "HSE06": -1.42}, "about_the_edges": "Against the vacuum beside each face. The film's own edges are its last filled and first empty levels, wherever in the film they lie. The crystal's edges are those of the bulk, placed by the mean potential at the middle layers' cations, so they leave out surface states and confinement.", "the_film's_own_edges": {"r²SCAN+rVV10": {"top": {"ionisation_energy": 5.19, "electron_affinity": 1.56}, "bottom": {"ionisation_energy": 6.51, "electron_affinity": 2.87}, "gap": 3.63}, "one-shot HSE06": {"top": {"ionisation_energy": 5.91, "electron_affinity": 1.35}, "bottom": {"ionisation_energy": 7.23, "electron_affinity": 2.67}, "gap": 4.56}, "HSE06": {"top": {"ionisation_energy": 5.72, "electron_affinity": 1.38}, "bottom": {"ionisation_energy": 7.14, "electron_affinity": 2.8}, "gap": 4.34}}, "the_crystal's_edges": {"r²SCAN+rVV10": {"top": {"ionisation_energy": 5.47, "electron_affinity": 0.55}, "bottom": {"ionisation_energy": 6.78, "electron_affinity": 1.87}, "gap": 4.91}, "one-shot HSE06": {"top": {"ionisation_energy": 6.22, "electron_affinity": 0.06}, "bottom": {"ionisation_energy": 7.53, "electron_affinity": 1.38}, "gap": 6.15}, "HSE06": {"top": {"ionisation_energy": 6.05, "electron_affinity": -0.01}, "bottom": {"ionisation_energy": 7.47, "electron_affinity": 1.41}, "gap": 6.06}}, "change_in_the_crystal's_ionisation_energy_from_the_bare_film_as_the_faces'_mean": {"r²SCAN+rVV10": -0.66, "one-shot HSE06": -0.65, "HSE06": -0.73, "methods_agree_on_the_sign": "yes"}}, "r²SCAN+rVV10_structure": {"about": "Coordinations are Hoppe's effective ones, with their weighted bond lengths. An anion's charge is Bader's, with its hydrogens'. A face's anions are those down to 1.2 Å under its outer layer of cations.", "space_group_within_0.05_A": "P1", "its_cut_leaves_two_like_faces": false, "the_crystal": {"coordination": 6.8, "bond_A": 2.131, "bader_charge_e": 2.66, "anions": ["4 O on 3 cations at 2.10 Å, -1.32 e", "4 O on 4 cations at 2.17 Å, -1.34 e"]}, "layers_of_cations_from_the_top": {"coordination": [4.6, 6.2, 6.5, 6.7, 7.2, 7.1, 6.2, 4.4], "bond_A": [2.032, 2.112, 2.128, 2.143, 2.167, 2.166, 2.126, 2.008], "bader_charge_e": [2.57, 2.64, 2.65, 2.66, 2.66, 2.66, 2.64, 2.56]}, "spacings_between_them_A": [1.698, 1.84, 1.788, 1.805, 1.761, 1.821, 1.653], "their_changes_from_the_crystal's_percent": [-6.4, 1.4, -1.4, -0.5, -2.9, 0.4, -8.9], "each_face's_anions_and_any_foreign_ones_inside": {"top": ["1 O on 2 cations at 2.05 Å, -1.33 e", "3 O on 3 cations at 2.12 Å, -1.31 e"], "bottom": ["2 O on 2 cations at 1.99 Å, -1.27 e", "2 O on 3 cations at 2.13 Å, -1.32 e"]}, "cell_A": [[5.015, 0.0, 0.0], [0.0, 7.258, 0.0], [0.0, 0.0, 27.9]], "fractional_positions": {"O": "0.6825 0.9935 0.7495; 0.5150 0.4771 0.7343; 0.0017 0.5316 0.7301; 0.1098 0.1959 0.6988; 0.4372 0.7336 0.6712; 0.9255 0.8354 0.6669; 0.5495 0.2243 0.6646; 0.9089 0.4723 0.6362; 0.4468 0.4891 0.6017; 0.5500 0.9785 0.6007; 0.0786 0.1173 0.6002; 0.0973 0.7517 0.5761; 0.9021 0.4020 0.5395; 0.4447 0.2432 0.5357; 0.5579 0.7461 0.5349; 0.8918 0.0261 0.5121; 0.1078 0.6967 0.4830; 0.5436 0.5091 0.4703; 0.4362 0.0177 0.4686; 0.1020 0.3081 0.4517; 0.8817 0.9853 0.4189; 0.4417 0.7869 0.4061; 0.5558 0.2831 0.4012; 0.8995 0.6228 0.4009; 0.0939 0.2842 0.3578; 0.4446 0.5613 0.3409; 0.0879 0.9081 0.3363; 0.5420 0.0419 0.3354; 0.8731 0.5758 0.2998; 0.9010 0.1728 0.2721; 0.4159 0.3196 0.2694; 0.3282 0.8082 0.2505", "Hf": "0.7541 0.2532 0.7252; 0.7277 0.7311 0.7224; 0.2591 0.4613 0.6727; 0.2567 0.9940 0.6532; 0.7346 0.7129 0.6025; 0.7235 0.2557 0.5916; 0.2610 0.9735 0.5354; 0.2697 0.5168 0.5306; 0.7284 0.2416 0.4711; 0.7359 0.7856 0.4654; 0.2696 0.5124 0.4111; 0.2559 0.0613 0.3993; 0.7389 0.7856 0.3521; 0.7266 0.3083 0.3277; 0.2441 0.0556 0.2813; 0.2480 0.5676 0.2801"}}, "notes_on_the_results": {"doubts": ["By formal charges, the crystal's polarisation and any moved ions leave over 11 μC/cm² on each face. So its energy and stress include those of the field and the changed polarisation throughout it, and aren't its faces' own.", "The bare film that its change counts from is only metastable, 0.27 J/m² over one that has left the phase, in r²SCAN+rVV10.", "It seems to have split into two opposed polar domains, so no shift is given."]}, "run_times": ["a crystal's r²SCAN+rVV10 relaxation in VASP, with steps from PET-MAD, 6 runs (12 atoms): 264 to 519 s each on 8 vCPUs (AMD EPYC).", "a search of the faces with the learned potential PET-MAD, 5 runs (48 atoms): 252 to 490 s each on 16 vCPUs (AMD EPYC, Intel Xeon).", "a film's r²SCAN+rVV10 relaxation in VASP, with steps from PET-MAD, 5 runs (48 atoms): 426 to 1,307 s each on 16 vCPUs (AMD EPYC, Intel Xeon).", "relaxations with the learned potential PET-MAD, 6 runs (48 atoms): 38 to 105 s each on 8 vCPUs (AMD EPYC, Intel Xeon).", "a film's single points in VASP, in r²SCAN+rVV10, r²SCAN, PBEsol and the LDA, with Bader's charges by critic2, 2 runs (48 atoms): 699 to 735 s each on 16 vCPUs (AMD EPYC, Intel Xeon).", "a film's one-shot HSE06 single point in VASP, after one in r²SCAN+rVV10, 2 runs (48 atoms): 461 to 812 s each on 16 vCPUs (AMD EPYC, Intel Xeon).", "a film's HSE06 single point in VASP, after one in r²SCAN+rVV10, 2 runs (48 atoms): 3,034 to 5,320 s each on 32 vCPUs (Intel Xeon).", "a crystal's single points in VASP, in r²SCAN+rVV10, r²SCAN, PBEsol and the LDA, with Bader's charges by critic2, 2 runs (12 atoms): 183 to 257 s each on 8 vCPUs (AMD EPYC).", "a crystal's one-shot HSE06 single point in VASP, after one in r²SCAN+rVV10, 3 runs (12 atoms): 124 to 227 s each on 8 vCPUs (AMD EPYC).", "a crystal's HSE06 single point in VASP, after one in r²SCAN+rVV10, 3 runs (12 atoms): 583 to 751 s each on 32 vCPUs (AMD EPYC).", "a crystal's r²SCAN+rVV10 relaxation in VASP, with steps from PET-MAD, 3 runs (12 to 24 atoms): 415 to 482 s each on 16 vCPUs (AMD EPYC).", "a crystal's single points in VASP, in r²SCAN+rVV10, r²SCAN, PBEsol and the LDA, with Bader's charges by critic2 (12 atoms): 176 s on 16 vCPUs (AMD EPYC)."]}